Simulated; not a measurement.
{"formula": "BaCaZnP2", "space_group": "Cmc2_1", "property": "point defect", "of": {"defect": "Ba on Ca's site"}, "method": {"name": "HSE06 supercell at one k-point, with the atoms held where r²SCAN+rVV10 left them after a search in PBEsol, and corrected for its size", "program": "VASP 6.6.1, with our DFT code for the band gap and the permittivities, and pydefect 0.10.1 for the correction"}, "notes": ["Charges from +2 to −2 were calculated, in a supercell of 50 atoms whose images lie 10.9 Å apart. There, at one mean-value k-point, away from Γ, VASP relaxed 15 defect structures with PBEsol, and then, with r²SCAN+rVV10, the best at each charge that the defect held. A relaxation stops, often at its first step in the second functional, once it is predicted to gain under 4 meV more in the first or 8 meV in the second, and that gain is counted. One that runs out of steps may have up to 50 meV left. The size correction (after Kumagai and Oba) uses a static permittivity of 15.6 to 18.4 by axis.", "VASP then ran HSE06 on one of the defect's structures and on the perfect cell, with the atoms held. Those are the states that were stable in r²SCAN or might become so, and the hybrid hasn't tested any other charge. The valence-band top is the perfect cell's highest level, moved by r²SCAN's step from its k-point to the true top, and the gap of 1.2 eV is HSE06's by our DFT code.", "An electron that might trap itself beside it wasn't sought. Only the nearest neighbours are listed, so longer bonds may be left out."], "caution": "The crystal's structure or ground state is in some doubt; see the notes after the results.", "structure": {"cell": {"a": 4.205, "b": 16.826, "c": 6.932}, "sites": [["Ba", "4a", 0, 0.2021, 0], ["Ca", "4a", 0, 0.0251, 0.2988], ["Zn", "4a", 0, 0.4114, 0.1404], ["P", "4a", 0, 0.1563, 0.5543], ["P", "4a", 0, 0.446, 0.5078]], "relaxed_in": "r²SCAN+rVV10", "starting_structure": "a calculated one from the Open Quantum Materials Database"}, "values": {"host_band_gap_eV": 1.19, "stable_charges": [0], "transition_levels": []}, "ground_state": {"method": "r²SCAN+rVV10", "program": "our DFT code", "energy_above_hull_meV_per_atom": 0, "magnetic_order": "none"}, "notes_on_the_results": {"notes": ["The defect is neutral at every Fermi level, with no level found in the gap. No positive state was found to be stable in the gap. No negative state was found to be stable in the gap.", "Counting from the valence-band top, the study from r²SCAN+rVV10's energies, in the same gap, has no level in the gap.", "At a charge of 0, it has 5 P at 2.96 to 3.08 Å, 4 Zn at 3.21 to 3.41 Å and 1 Ba at 3.57 Å, where Ca had 5 P at 2.83 to 2.95 Å, 4 Zn at 3.05 to 3.34 Å and 1 Ba at 3.63 Å.", "The remaining notes are on the crystal's structure and ground state.", "At its size, the gap in r²SCAN+rVV10 is typically 20 to 40% too narrow, by our tests, and can be under half the real one."], "on_the_method": {"known_error": "This sort of defect wasn't checked systematically, but donors' levels deeper than 0.1 eV were 0.3 eV from measured ones on average, and anion vacancies' 0.5 eV."}}, "run_times": {"this_property": ["Our DFT code, r²SCAN single point, 2 runs (10 atoms): 11 s (48 k-points) and 21 s (162 k-points) on 4 vCPUs (AMD EPYC).", "Our DFT code, r²SCAN single point with band energies (10 atoms, 135 k-points, bands at 99 k-points): 15 s on 16 vCPUs (AMD EPYC).", "Our DFT code, r²SCAN single point with band energies (10 atoms, 135 k-points, bands at 8 k-points): 18 s on 4 vCPUs (AMD EPYC).", "Our DFT code, HSE06 single point (10 atoms, 80 k-points): 99 s on 16 vCPUs (AMD EPYC).", "Our DFT code, r²SCAN single point with band energies (10 atoms, 135 k-points, bands at 4 k-points): 17 s on 4 vCPUs (AMD EPYC).", "Our DFT code, r²SCAN DFPT Γ-point phonons, permittivity and Born charges with their ground state (10 atoms, 135 k-points, further k-points of its own for the field's response): 72 s on 16 vCPUs (AMD EPYC).", "pydefect, finite-size charge corrections, 12 runs: 1 to 3 s each on 4 vCPUs (AMD EPYC), summing to 17 s.", "Its runs, timed or not, include those on the perfect crystal, and the semilocal search for the defect's structures."]}}